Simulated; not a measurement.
{"material": "AlN with Zn on 2.08% of the cation sites and O on 2.08% of the anion sites, stress-free", "series": ["AlN with 1 X on cation sites and 1 O on anion sites, in a cell of 48 formula units, stress-free: the element X changes", "Wurtzites with 1 Zn on cation sites and 1 O on anion sites, in a cell of 48 formula units, stress-free: the host changes", "AlN with n Zn on cation sites and n O on anion sites, in a cell of 48 formula units, stress-free: the number n changes"], "method": "Plane-wave PAW DFT in our DFT code, with static nuclei, in a neutral periodic cell of 48 formula units, Al47ZnN47O. Structures were searched with the learned potential PET-MAD, which also proposed the steps, and relaxed on r²SCAN+rVV10's forces at the k-point (¼, ¼, ¼). Values in r²SCAN, PBEsol and LDA are each relaxed again in that functional, on its own lattice, and HSE06's are single points on the r²SCAN+rVV10 structures. Energies, gaps and charges are taken on four k-points that include Γ, after a search for lower electronic states, which also tries spin in the main method, and in the others if the gap is narrow. A gap is between the last filled and the first empty level there, a defect's included. The smooth cutoff is centred at 570 eV, or 510 eV in HSE06. The cell's size and c/a are free, and it keeps its hexagonal shape. The cations are in one fixed quasi-random arrangement. Coordinations are Hoppe's effective ones, with their weighted bond lengths. The dopants' and vacancies' sites aren't searched again in the reversed state, so it can differ in energy. Uniform reversal is a climbing elastic band on which the columns of atoms along c are held in step. The atoms are otherwise free. A barrier is its top over the starting state. That top wasn't tested for a second unstable direction, so a lower way may lie beside it. The polarisation is half the charge that a reversal moves along c, by Berry phases. Those phases, and the images' and the reversed state's energies, are at (¼, ¼, ¼). The steepest slope is the field along c at which the band's own path would run downhill throughout. Nothing is relaxed in a field, so it only estimates the intrinsic coercive field. Real films switch by nuclei and moving walls, at lower fields. The free path holds no atoms, and its barrier depends on the cell's size. It was searched with PET-MAD, on which its way between the saddles rests. The other methods have only the saddle that is highest in the main one.", "known_errors": ["The checks against measurements give mean differences, for r²SCAN+rVV10 unless another method is named. Our marks were set beforehand. A value's is in brackets, and changes between compositions or stresses have to be within 50% of their size, with 80% going the right way.", "The polarisation, against the remanent one of AlScN, AlBN, AlYN, AlGdN, GaScN and ZnMgO films: 7% off on 15 values (mark 10%); the changes are 37% off; 6 of 6 go the right way. This met our marks.", "The steepest slope of a uniform reversal's energy against its polarisation, in stress-free cells, against alloy films' coercive fields: 4.0 times as large on 9 values (mark 50%). This missed our marks. In clamped AlScN it's 6 times. Films switch by nuclei and moving walls.", "That slope's relative changes, against those of coercive fields: the changes are 39% off; 12 of 14 go the right way. This met our marks.", "Barriers have no measured values. Other dopants weren't checked, nor the effects of vacancies.", "VASP's r²SCAN+rVV10 differs by 1% on 6 barriers (of 228 meV per formula unit on average).", "In undoped crystals, on 24 barriers (of 409 meV per formula unit on average), the differences from the RPA are 3% for r²SCAN+rVV10, 4% for r²SCAN, 8% for PBEsol, 4% for LDA and 2% for HSE06.", "The free path is searched twice, the second time harder, and the lower sound one is kept. ", "Our DFT code warns that the Berry phases' mesh is coarse, but 2×2×4 k-points changed 7 polarisations by 0.2% at most.", "Another quasi-random arrangement of the dopants changed 12 uniform barriers by 4% on average, and 19 meV per formula unit at most."], "starting_state": {"r²SCAN+rVV10": {"a_A": 3.106, "c_A": 4.978, "c_over_a": 1.603, "mean_u": 0.3813, "least_and_most_buckling_of_a_column_A": [0.54, 0.61], "volume_per_cation_site_A3": 20.79, "by_element": {"Al": {"coordination": 4.0, "bond_A": 1.888, "bader_charge_e": 2.5}, "Zn": {"coordination": 3.6, "bond_A": 1.994, "bader_charge_e": 1.1}, "N": {"coordination": 4.0, "bond_A": 1.889, "bader_charge_e": -2.49}, "O": {"coordination": 3.4, "bond_A": 1.895, "bader_charge_e": -1.73}}}, "gap_eV": {"r²SCAN+rVV10": 4.55, "HSE06": 5.35}}, "uniform_reversal": {"by the layered hexagonal structure": {"motion": "Each buckled layer flattens, and buckles the other way.", "barrier_meV_per_formula_unit": {"r²SCAN+rVV10": 225.8, "r²SCAN": 234.6, "PBEsol": 194.7, "LDA": 194.2, "HSE06": 223.4}, "polarisation_uC_per_cm2": {"r²SCAN+rVV10": 134.1, "r²SCAN": 133.8, "PBEsol": 133.0, "LDA": 135.2}, "steepest_slope_as_a_field_there_and_back_MV_per_cm": {"r²SCAN+rVV10": [31.7, 31.6], "r²SCAN": [32.3, 32.6], "PBEsol": [27.8, 27.8], "LDA": [28.3, 28.2]}, "reversed_state's_energy_meV_per_formula_unit": {"r²SCAN+rVV10": 0.0, "r²SCAN": 0.0, "PBEsol": 0.0, "LDA": 0.0}, "r²SCAN+rVV10": {"anions'_mean_travel_against_the_cations_A": 1.181, "effective_charge_of_an_anion_over_that_travel_e": -2.95, "images": {"charge_switched_uC_per_cm2": [0.0, 8.5, 20.6, 39.2, 65.7, 99.4, 134.3, 168.8, 202.9, 229.6, 248.3, 259.6, 268.1], "energy_meV_per_formula_unit": [0.0, 18.7, 67.3, 137.8, 202.2, 226.1, 219.7, 226.1, 201.5, 135.4, 64.2, 18.7, 0.0], "largest_force_left_eV_per_A": 0.08}}, "top": {"r²SCAN+rVV10": {"a_A": 3.266, "c_A": 4.252, "c_over_a": 1.302, "mean_u": 0.5287, "least_and_most_buckling_of_a_column_A": [-0.13, -0.11], "volume_per_cation_site_A3": 19.64, "by_element": {"Al": {"coordination": 4.3, "bond_A": 1.925, "bader_charge_e": 2.53}, "Zn": {"coordination": 4.4, "bond_A": 2.039, "bader_charge_e": 1.18}, "N": {"coordination": 4.4, "bond_A": 1.927, "bader_charge_e": -2.51}, "O": {"coordination": 3.6, "bond_A": 1.922, "bader_charge_e": -1.72}}}, "gap_eV": {"r²SCAN+rVV10": 3.82, "HSE06": 4.56}}}}, "lowest_free_path_found": {"search": "PET-MAD relaxed 10 paths, towards 1 reversed state. The one that was kept, by its r²SCAN+rVV10 top, began as the route by the layered hexagonal structure, taken by single columns. It has 21 high summits in PET-MAD, of which r²SCAN+rVV10 refined 1.", "barrier_meV_per_formula_unit": {"r²SCAN+rVV10": 91.9, "r²SCAN": 88.2, "PBEsol": 89.6, "LDA": 93.2, "HSE06": 88.5}, "r²SCAN+rVV10": {"barrier_eV_per_cell": 4.41, "barrier_over_the_lowest_uniform_one": 0.41, "columns_at_the_top": {"under a fifth of the way": 13, "on their way": 1, "over four fifths of the way": 10}}, "top": {"r²SCAN+rVV10": {"a_A": 3.115, "c_A": 5.049, "c_over_a": 1.621, "mean_u": 0.4841, "least_and_most_buckling_of_a_column_A": [-0.64, 0.63], "volume_per_cation_site_A3": 21.22, "by_element": {"Al": {"coordination": 3.9, "bond_A": 1.883, "bader_charge_e": 2.5}, "Zn": {"coordination": 3.7, "bond_A": 1.988, "bader_charge_e": 1.12}, "N": {"coordination": 3.9, "bond_A": 1.884, "bader_charge_e": -2.49}, "O": {"coordination": 3.4, "bond_A": 1.883, "bader_charge_e": -1.73}}}, "gap_eV": {"r²SCAN+rVV10": 4.11, "HSE06": 4.86}}}, "changes": {"from": "AlN, stress-free", "the barrier to uniform reversal by the layered hexagonal structure, in meV per formula unit": {"r²SCAN+rVV10": -0.4, "r²SCAN": -0.2, "PBEsol": 0.2, "LDA": 0.1, "HSE06": -0.2, "methods_agree_on_the_sign": "too close to tell"}, "the barrier on the lowest free path found, in meV per formula unit": {"r²SCAN+rVV10": -3.1, "r²SCAN": -3.2, "PBEsol": -2.9, "LDA": -2.8, "HSE06": -3.5, "methods_agree_on_the_sign": "yes"}, "the polarisation that reverses by the layered hexagonal structure, in μC/cm²": {"r²SCAN+rVV10": -0.9, "r²SCAN": -0.9, "PBEsol": -0.8, "LDA": -0.8, "methods_agree_on_the_sign": "yes"}}, "r²SCAN+rVV10_structure_at_the_top_by_the_layered_hexagonal_structure": {"cell_A": [[9.798, 0.0, 0.0], [0.0, 11.313, 0.0], [0.0, 0.0, 8.503]], "fractional_positions": {"Al": "0.9975 0.0008 0.9591; 0.1672 0.2499 0.9643; 0.0005 0.1659 0.2140; 0.1661 0.4173 0.2123; 0.9979 0.0002 0.4674; 0.1657 0.2524 0.4619; 0.0004 0.1678 0.7126; 0.1662 0.4168 0.7141; 0.9995 0.4999 0.9637; 0.1660 0.7475 0.9590; 0.9999 0.6675 0.2143; 0.1665 0.9164 0.1992; 0.9990 0.4999 0.4628; 0.1653 0.7476 0.4676; 0.9982 0.6661 0.7124; 0.1678 0.9171 0.7281; 0.3365 0.0015 0.9652; 0.4992 0.2501 0.9636; 0.3326 0.1670 0.2169; 0.4998 0.4168 0.2129; 0.5008 0.2516 0.4626; 0.3329 0.1667 0.7087; 0.5000 0.4164 0.7134; 0.3331 0.5000 0.9633; 0.5000 0.7503 0.9644; 0.3326 0.6672 0.2143; 0.4999 0.9158 0.2168; 0.3331 0.4997 0.4633; 0.5017 0.7479 0.4618; 0.3346 0.6662 0.7124; 0.4996 0.9163 0.7087; 0.6660 0.9998 0.9641; 0.8332 0.2495 0.9633; 0.6666 0.1668 0.2123; 0.8335 0.4161 0.2129; 0.6677 0.0001 0.4622; 0.8330 0.2496 0.4632; 0.6661 0.1665 0.7140; 0.8332 0.4162 0.7136; 0.6667 0.4994 0.9634; 0.8331 0.7503 0.9639; 0.6668 0.6658 0.2118; 0.8342 0.9169 0.2140; 0.6672 0.4995 0.4629; 0.8319 0.7498 0.4626; 0.6663 0.6661 0.7145; 0.8318 0.9163 0.7125", "Zn": "0.3385 0.0027 0.4594", "N": "0.0034 0.9984 0.2323; 0.1650 0.2511 0.2262; 0.0005 0.1665 0.4773; 0.1654 0.4184 0.4780; 0.0001 0.0001 0.7232; 0.1660 0.2504 0.7288; 0.9998 0.1654 0.9779; 0.1663 0.4173 0.9771; 0.9996 0.5008 0.2270; 0.1663 0.7530 0.2326; 0.9983 0.6664 0.4773; 0.9993 0.5003 0.7281; 0.1665 0.7496 0.7229; 0.0003 0.6669 0.9780; 0.1637 0.9149 0.9693; 0.3300 0.9982 0.2162; 0.5009 0.2504 0.2269; 0.3324 0.1763 0.4757; 0.5005 0.4180 0.4774; 0.3330 0.9998 0.7349; 0.5001 0.2501 0.7280; 0.3333 0.1682 0.9794; 0.4996 0.4172 0.9776; 0.3327 0.5003 0.2277; 0.5000 0.7481 0.2261; 0.3332 0.6670 0.4772; 0.5090 0.9110 0.4756; 0.3332 0.5001 0.7274; 0.4998 0.7492 0.7289; 0.3317 0.6670 0.9780; 0.5016 0.9158 0.9795; 0.6678 0.0005 0.2267; 0.8339 0.2494 0.2276; 0.6668 0.1667 0.4779; 0.8335 0.4160 0.4774; 0.6666 0.0000 0.7283; 0.8336 0.2497 0.7276; 0.6666 0.1668 0.9771; 0.8336 0.4160 0.9777; 0.6671 0.4995 0.2269; 0.8329 0.7502 0.2269; 0.6675 0.6651 0.4780; 0.8338 0.9161 0.4773; 0.6669 0.4994 0.7282; 0.8330 0.7502 0.7282; 0.6671 0.6662 0.9771; 0.8341 0.9171 0.9779", "O": "0.1537 0.9099 0.4872"}}, "run_times": ["one route's r²SCAN+rVV10 relaxations and elastic bands in our DFT code, with starts and steps from PET-MAD (96 atoms): 1,406 s on 8 vCPUs (Intel Xeon).", "a search for paths with PET-MAD, and its r²SCAN+rVV10 saddles in our DFT code, 2 runs (96 atoms): 2,145 to 5,380 s each on 16 vCPUs (AMD EPYC).", "r²SCAN+rVV10 single points in our DFT code, with a search for lower electronic states and Bader charges (96 atoms): 582 s on 8 vCPUs (Intel Xeon).", "the phases, bands and saddle relaxed again in r²SCAN, in our DFT code, with steps from PET-MAD (96 atoms): 1,653 s on 8 vCPUs (Intel Xeon).", "r²SCAN single points in our DFT code, with a search for lower electronic states (96 atoms): 95 s on 8 vCPUs (Intel Xeon).", "the phases, bands and saddle relaxed again in PBEsol, in our DFT code, with steps from PET-MAD (96 atoms): 1,103 s on 8 vCPUs (Intel Xeon).", "PBEsol single points in our DFT code, with a search for lower electronic states (96 atoms): 159 s on 8 vCPUs (Intel Xeon).", "the phases, bands and saddle relaxed again in LDA, in our DFT code, with steps from PET-MAD (96 atoms): 939 s on 8 vCPUs (Intel Xeon).", "LDA single points in our DFT code, with a search for lower electronic states (96 atoms): 54 s on 8 vCPUs (Intel Xeon).", "HSE06 single points in our DFT code, with a search for lower electronic states (96 atoms): 30 s on one H100.", "r²SCAN+rVV10 single points in our DFT code, with a search for lower electronic states and Berry phases (96 atoms): 154 s on 8 vCPUs (Intel Xeon).", "r²SCAN single points in our DFT code, with a search for lower electronic states and Berry phases (96 atoms): 324 s on 8 vCPUs (Intel Xeon).", "PBEsol single points in our DFT code, with a search for lower electronic states and Berry phases (96 atoms): 94 s on 8 vCPUs (Intel Xeon).", "LDA single points in our DFT code, with a search for lower electronic states and Berry phases (96 atoms): 114 s on 8 vCPUs (Intel Xeon)."]}